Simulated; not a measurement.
{"formula": "Ba2NiRh3Sn4", "space_group": "P-4m2", "property": "Mössbauer parameters", "of": {"nucleus": "119Sn"}, "method": {"name": "r²SCAN", "program": "dft", "known_error": "In our tests its isomer shifts missed 27 measured ones by 0.12 mm/s on average, and its splittings were typically a quarter off, and too large for tin(II)."}, "notes": ["The parameters are for atoms at rest. Velocities are for the γ ray of 23.87 keV. The splitting has the sign of eQVzz, for the excited level's tabulated quadrupole moment Q of −132 mb (Stone, IAEA, INDC(NDS)-0833, 2021). A site's number counts its element's sites in the structure's order.", "The isomer shift is against CaSnO₃ or SnO₂, from the density at the nucleus by a straight line that is fitted to the measured shifts of 27 sites. How well it ranks similar crystals hasn't been tested.", "Spin–orbit coupling is left out, which can move the gradients at and beside Sn. In our tests it moved some heavy elements' by next to nothing, and Bi's in Bi₂Se₃ by over half.", "Where the asymmetry is near 1, the signs and Vzz's axis say little."], "values": {"sites": {"Sn1": {"isomer_shift_mm_per_s": 1.87, "quadrupole_splitting_mm_per_s": 0.77, "Vzz_1e21_V_per_m2": -9.28, "asymmetry": 0, "Vzz_axis": "along c"}, "Sn2": {"isomer_shift_mm_per_s": 1.86, "quadrupole_splitting_mm_per_s": 0.7, "Vzz_1e21_V_per_m2": -8.47, "asymmetry": 0, "Vzz_axis": "along c"}, "Sn3": {"isomer_shift_mm_per_s": 1.81, "quadrupole_splitting_mm_per_s": -0.33, "Vzz_1e21_V_per_m2": 3.58, "asymmetry": 0.88, "Vzz_axis": "at right angles to c"}}, "mean_isomer_shift_mm_per_s": 1.84}, "structure": {"cell": {"a": 4.671, "c": 10.636}, "sites": [["Ba", "2g", 0, 0.5, 0.2414], ["Ni", "1a", 0, 0, 0], ["Rh", "1b", 0.5, 0.5, 0], ["Rh", "2g", 0, 0.5, 0.6276], ["Sn", "1c", 0.5, 0.5, 0.5], ["Sn", "1d", 0, 0, 0.5], ["Sn", "2g", 0, 0.5, 0.886]], "relaxed_in": "r²SCAN", "starting_structure": "a calculated one from the Alexandria database"}, "ground_state": {"method": "r²SCAN", "program": "dft", "energy_above_hull_meV_per_atom": 59, "magnetic_order": "none"}, "notes_on_the_results": {"notes": ["By Löwdin's projections, Sn1's valence shell holds 1.36 s and 2.55 p electrons, of which the p orbital along the axis of Vzz holds 0.93 electrons, and the two across it 0.81 each on average; Sn2's valence shell holds 1.36 s and 2.55 p electrons, of which the p orbital along the axis of Vzz holds 0.93 electrons, and the two across it 0.81 each on average; Sn3's valence shell holds 1.38 s and 2.78 p electrons, of which the p orbital along the axis of Vzz holds 0.95 electrons, and the two across it 0.92 each on average. These counts move charge from anions to cations, so they compare only between sites with like neighbours, and to about 0.03 electron. In our tests an imbalance of under 0.2 electron followed the gradient poorly. In a few test crystals an s electron was worth about +3.6 mm/s of shift, and a p electron −0.4."]}, "run_times": {"this_property": ["r²SCAN single point with electric field gradients (10 atoms, 1,690 k-points): 39 s on 16 vCPUs (AMD EPYC).", "r²SCAN single point with electric field gradients (10 atoms, 784 k-points): 68 s on 4 vCPUs (AMD EPYC).", "r²SCAN single point (10 atoms, 384 k-points): 55 s on 4 vCPUs (AMD EPYC).", "Together these used 19 vCPU-minutes."]}}